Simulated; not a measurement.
{"formula": "AgGaSe2", "space_group": "I-42d", "property": "point defect", "of": {"defect": "Mg on Ga's site"}, "method": {"name": "HSE06 supercell at one k-point, with the atoms held where r²SCAN left them after a search in PBEsol, and corrected for its size", "program": "VASP 6.6.1, with our DFT code for the band gap and the permittivities, and pydefect 0.10.1 for the correction", "known_error": "Only two deep acceptors' levels were checked, which were 0.06 and 0.13 eV deeper than measured."}, "notes": ["Charges from +1 to −1 were calculated, in a supercell of 48 atoms whose images lie 11.0 Å apart. There, at one mean-value k-point, away from Γ, VASP relaxed seven defect structures with PBEsol, and then, with r²SCAN, the best at each charge that the defect held. A relaxation stops, often at its first step in the second functional, once it is predicted to gain under 4 meV more in the first or 8 meV in the second, and that gain is counted. One that runs out of steps may have up to 50 meV left. The size correction (after Kumagai and Oba) uses a static permittivity of 10.6.", "Only the nearest neighbours are listed, so longer bonds may be left out.", "The remaining notes are on the crystal's structure and ground state.", "r²SCAN puts Cu's and Ag's filled d levels too high, so such a compound's gap is typically 0.6 to 1.1 eV too narrow, and can close."], "caution": "Some of these results are doubtful; see the notes after them.", "values": {"host_band_gap_eV": 1.4, "stable_charges": [0, -1], "transition_levels": [{"charges": "0/-1", "above_valence_band_eV": null, "below_conduction_band_eV": null}]}, "structure": {"cell": {"a": 6.016, "c": 10.995}, "sites": [["Ag", "4a", 0, 0, 0], ["Ga", "4b", 0, 0, 0.5], ["Se", "8d", 0.2823, 0.25, 0.125]], "relaxed_in": "r²SCAN", "starting_structure": "a measured one from the Crystallography Open Database"}, "ground_state": {"method": "r²SCAN", "program": "our DFT code", "energy_above_hull_meV_per_atom": 0, "magnetic_order": "none"}, "notes_on_the_results": {"notes": ["VASP then ran HSE06 on two of the defect's structures and on the perfect cell, with the atoms held. Those are the states that were stable in r²SCAN or might become so, and the hybrid hasn't tested any other charge. The valence-band top is the perfect cell's highest level, moved by r²SCAN's step from its k-point to the true top, and the gap of 1.4 eV is HSE06's by our DFT code.", "A carrier is widely spread in the hybrid. In so small a cell its exchange with itself and the size correction then make its level too deep, so that isn't settled. In our tests such acceptors came out 0.15 to 0.35 eV deeper than measured.", "As the Fermi level rises through the gap, the defect's charge goes from 0 to −1. (0/−1) isn't settled, and came out 0.09 eV above the valence-band top and 1.31 eV below the conduction-band bottom. No positive state was found to be stable in the gap.", "Counting from the valence-band top, the study from r²SCAN's energies, in the same gap, has (0/−1) not settled.", "At a charge of −1, it has 4 Se at 2.52 Å, where Ga had 4 Se at 2.42 Å. At a charge of 0, with one unpaired electron, it has 4 Se at 2.54 Å, where Ga had 4 Se at 2.42 Å.", "At a charge of 0 a carrier has a wide orbital, which in so small a cell gains up to 0.11 eV too much by exchange with itself, so it may be bound that much less."]}, "run_times": {"this_property": ["Our DFT code, r²SCAN single point (8 atoms, 75 k-points): 5 s on 4 vCPUs (Intel Xeon 6975P-C).", "Our DFT code, HSE06 single point with band energies (8 atoms, 75 k-points, bands at 2 k-points): 47 s on 16 vCPUs (AMD EPYC).", "Our DFT code, r²SCAN single point with band energies (8 atoms, 5×5×5 k-mesh, bands at 4 k-points): 12 s on 4 vCPUs (AMD EPYC).", "Our DFT code, r²SCAN DFPT Γ-point phonons, permittivity and Born charges with their ground state (8 atoms, 5×5×5 k-mesh, 5×5×5 k-mesh for the density and further k-points of its own for the field's response): 45 s on 16 vCPUs (AMD EPYC).", "pydefect, finite-size charge corrections, 10 runs: 2 to 3 s each on 4 vCPUs (AMD EPYC), summing to 23 s.", "Its runs, timed or not, include those on the perfect crystal, and the semilocal search for the defect's structures."]}}